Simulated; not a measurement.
{"material": "amorphous In₆₇Zn₁₈Sn₁₅ oxide", "family": "amorphous oxide semiconductors", "design": {"base": "In", "second": "Zn", "second_percent": 18, "third": "Sn", "third_percent": 15, "fourth": null, "fourth_percent": 0}, "nominal_atomic_percent": {"In": 26.96, "O": 59.76, "Sn": 6.04, "Zn": 7.24}, "method": "One cell of this glass, which learned potentials quenched from the melt and DFT then relaxed. One cell's values scatter about the glass's. Springs kept the hot anions from pairing. So fast a quench leaves more disorder than a real glass has, and the composition may really crystallise or unmix. VASP then calculated the cells in r²SCAN+rVV10 at one k-point, without spin. A cell counts as relaxed if no force is over 0.15 eV/Å. A learned potential proposes how the ions follow a strain or a field, and directions in which it slides are pinned. That can leave one cell's modulus a fifth too high. The moduli are Voigt's averages, an upper bound. Neighbours are counted within 1.32 times the cation's usual distance to its three nearest anions, and their means are over the cations. The mean bond length averages each kind of bond's median. The formation energy is from the elements' crystals and molecules, whose runs had their own cutoff and k-meshes, with no correction. The electrons' responses are plain r²SCAN's. ε∞ is from our DFT code, by perturbation theory on a 3×3×3 mesh, with the cells as VASP had relaxed them. The ions' part of κ is VASP's, with Born charges from a finite field at one k-point. The spectrum is VASP's, of independent electrons on a 3×3×3 mesh, with the empty bands raised by HSE06's shift. Tauc's line is fitted where α is 30,000 to 200,000 per cm, and no gap is given where it ends well below the cells' lowest transitions. The index is at 633 nm, from our DFT code's ε∞, with that spectrum's dispersion.", "check_against_measurements": {"summary": "Against measurements on dense films and bulk glasses of oxides and oxynitrides, this method's mean error, and its root-mean-square error in a change, were: density 1% low and 5% (45 cases); Young's modulus 18% low and 21% (29 cases); index 1% high and 3% (34 cases); dielectric constant κ 3% low and 37% (76 cases); Tauc gap 13% low and 23% (31 cases, and 1 with no value). Over amorphous materials of all sorts, they were 1% high and 2% for 50 bond lengths, and 1% high and 13% for 53 coordination numbers. No formation energy or thermal conductivity was compared. Those cases had ε∞ from VASP's finite field at one k-point, so the index and κ with our DFT code's ε∞ haven't been compared with measurements.", "properties": {"density": {"bar": "met", "least_change_taken_as_resolved": "12%"}, "Young's modulus": {"bar": "missed, with an error in a change of 21% (23% among films), against a bar of 11% and 64% for predicting no change", "least_change_taken_as_resolved": "26%"}, "refractive index": {"bar": "missed, with an error in a change of 4.1% among films, against a bar of 3.5% and 19% for predicting no change", "least_change_taken_as_resolved": "7%"}, "dielectric constant κ": {"bar": "missed, with an error in a change of 37% (45% among films), against a bar of 15% and 90% for predicting no change", "least_change_taken_as_resolved": "57%"}, "mean bond length": {"bar": "missed, with an error in a change of 2.7% among films, against a bar of 2% and 22% for predicting no change", "least_change_taken_as_resolved": "4%"}, "mean coordination number": {"bar": "missed, with an error in a change of 13% (15% among films), against a bar of 10% and 69% for predicting no change", "least_change_taken_as_resolved": "17%"}}}, "atoms_in_the_cell": {"In": 28, "O": 61, "Sn": 6, "Zn": 7}, "density_g_per_cm3": 6.803, "youngs_modulus_gpa": 102.84, "mean_coordination": 5.512, "mean_bond_length_angstrom": 2.126, "formation_energy_ev_per_atom": -1.756, "static_dielectric_constant": 17.248, "refractive_index": 2.197, "bulk_modulus_gpa": 118.7, "shear_modulus_gpa": 37.931, "electronic_dielectric_constant": 4.524, "hse06_gap_between_levels_at_gamma_ev": 2.141, "failures": [], "structure_from_the_learned_potential": {"cubic_cell_side_angstrom": 10.95, "positions_angstrom": {"In": [[1.313, 2.54, 3.505], [4.041, 9.154, 10.588], [7.405, 4.189, 7.542], [0.4, 5.133, 2.074], [8.195, 7.085, 2.615], [3.648, 0.378, 2.843], [9.719, 10.396, 7.274], [5.509, 3.518, 2.831], [4.9, 1.235, 8.334], [9.243, 1.843, 1.726], [10.331, 2.731, 6.552], [2.749, 2.686, 0.564], [1.635, 8.486, 7.527], [5.455, 6.315, 4.524], [10.513, 5.901, 7.363], [8.877, 9.847, 0.557], [6.801, 9.725, 8.376], [2.874, 7.82, 2.919], [4.468, 3.222, 5.813], [6.859, 0.722, 5.373], [7.615, 7.381, 6.358], [9.965, 7.216, 10.239], [2.123, 6.509, 10.134], [8.597, 4.199, 3.885], [7.458, 4.264, 0.455], [0.978, 10.215, 1.374], [2.469, 3.556, 8.417], [0.909, 0.491, 9.444]], "O": [[8.25, 8.634, 9.797], [3.468, 4.87, 7.003], [4.178, 4.63, 4.232], [7.696, 10.692, 3.699], [0.48, 0.852, 4.565], [0.563, 7.053, 8.822], [2.96, 7.5, 0.812], [4.89, 7.531, 2.795], [1.257, 2.515, 9.962], [1.165, 6.857, 6.148], [3.117, 4.744, 10.073], [10.327, 3.249, 2.872], [5.355, 10.625, 9.697], [6.981, 7.919, 4.327], [7.626, 3.093, 2.285], [3.177, 1.956, 7.143], [10.081, 0.614, 10.55], [4.554, 1.994, 1.686], [6.518, 5.016, 9.386], [9.788, 5.894, 3.206], [4.169, 7.574, 5.679], [6.959, 5.398, 3.281], [4.941, 10.182, 1.502], [5.607, 10.789, 6.863], [0.473, 1.133, 7.365], [0.262, 5.557, 0.038], [8.054, 9.322, 6.692], [9.741, 8.572, 3.368], [10.624, 8.696, 0.608], [1.385, 6.543, 3.526], [9.278, 3.218, 0.072], [5.474, 7.598, 10.684], [5.402, 4.668, 1.014], [9.447, 6.616, 5.764], [10.101, 0.042, 2.27], [3.101, 1.653, 4.507], [6.414, 5.65, 6.347], [8.744, 6.247, 8.517], [8.807, 3.92, 5.878], [7.75, 0.635, 0.631], [10.809, 9.345, 5.613], [1.858, 1.204, 1.845], [2.278, 10.356, 10.63], [0.443, 4.173, 8.008], [7.446, 8.698, 1.606], [9.013, 3.016, 8.371], [0.238, 9.687, 8.518], [2.085, 3.966, 2.091], [1.052, 3.624, 5.333], [8.224, 6.259, 0.425], [6.606, 2.509, 10.283], [6.155, 7.726, 8.019], [2.698, 10.034, 6.579], [5.007, 10.37, 4.234], [3.923, 2.373, 9.746], [8.148, 0.345, 8.437], [3.241, 7.801, 8.767], [2.165, 9.699, 3.024], [5.898, 2.756, 7.327], [9.029, 0.857, 5.715], [6.019, 2.454, 4.584]], "Sn": [[1.941, 0.789, 5.959], [6.203, 9.358, 2.994], [7.059, 6.941, 9.698], [9.743, 10.488, 4.211], [10.827, 7.475, 4.611], [8.423, 1.702, 9.806]], "Zn": [[4.811, 6.477, 1.107], [4.423, 6.701, 7.446], [4.442, 9.465, 5.879], [5.785, 0.905, 0.481], [2.204, 5.229, 5.467], [5.003, 3.986, 10.057], [10.708, 3.841, 9.856]]}}, "structure_relaxed_by_dft": {"cubic_cell_side_angstrom": 10.938, "positions_angstrom": {"In": [[1.307, 2.539, 3.507], [4.044, 9.143, 10.58], [7.399, 4.19, 7.544], [0.392, 5.125, 2.064], [8.181, 7.077, 2.604], [3.642, 0.381, 2.844], [9.722, 10.386, 7.277], [5.496, 3.519, 2.83], [4.905, 1.241, 8.334], [9.222, 1.843, 1.74], [10.317, 2.719, 6.546], [2.747, 2.685, 0.57], [1.637, 8.46, 7.508], [5.442, 6.316, 4.517], [10.503, 5.867, 7.323], [8.873, 9.838, 0.551], [6.792, 9.716, 8.359], [2.874, 7.812, 2.916], [4.463, 3.223, 5.816], [6.849, 0.744, 5.384], [7.612, 7.364, 6.359], [9.959, 7.214, 10.21], [2.114, 6.508, 10.122], [8.585, 4.202, 3.89], [7.445, 4.258, 0.452], [0.976, 10.204, 1.38], [2.454, 3.55, 8.41], [0.922, 0.486, 9.434]], "O": [[8.251, 8.627, 9.773], [3.473, 4.854, 7.011], [4.138, 4.639, 4.236], [7.688, 10.7, 3.706], [0.481, 0.846, 4.561], [0.554, 7.026, 8.788], [2.962, 7.494, 0.81], [4.89, 7.526, 2.792], [1.253, 2.506, 9.963], [1.175, 6.834, 6.124], [3.1, 4.741, 10.069], [10.311, 3.244, 2.879], [5.355, 10.612, 9.691], [6.977, 7.917, 4.324], [7.607, 3.093, 2.29], [3.174, 1.947, 7.146], [10.073, 0.602, 10.528], [4.547, 1.992, 1.69], [6.5, 5.014, 9.376], [9.767, 5.885, 3.19], [4.14, 7.553, 5.673], [6.936, 5.394, 3.279], [4.929, 10.168, 1.506], [5.602, 10.777, 6.86], [0.479, 1.125, 7.363], [0.254, 5.554, 0.03], [8.058, 9.313, 6.679], [9.736, 8.571, 3.363], [10.623, 8.675, 0.612], [1.378, 6.538, 3.495], [9.268, 3.213, 0.085], [5.479, 7.596, 10.683], [5.388, 4.656, 1.013], [9.441, 6.618, 5.737], [10.088, 0.043, 2.267], [3.103, 1.663, 4.505], [6.393, 5.632, 6.332], [8.711, 6.239, 8.463], [8.807, 3.94, 5.886], [7.739, 0.639, 0.634], [10.809, 9.334, 5.613], [1.849, 1.202, 1.845], [2.285, 10.339, 10.625], [0.439, 4.155, 8.001], [7.444, 8.701, 1.605], [9.007, 3.014, 8.367], [0.253, 9.661, 8.517], [2.081, 3.966, 2.09], [1.045, 3.626, 5.331], [8.22, 6.254, 0.415], [6.598, 2.509, 10.253], [6.141, 7.72, 8.006], [2.698, 10.015, 6.574], [4.997, 10.365, 4.24], [3.917, 2.366, 9.745], [8.142, 0.345, 8.424], [3.24, 7.794, 8.763], [2.163, 9.689, 3.031], [5.919, 2.728, 7.299], [9.022, 0.878, 5.714], [6.009, 2.467, 4.577]], "Sn": [[1.946, 0.782, 5.953], [6.199, 9.359, 2.997], [7.049, 6.936, 9.683], [9.733, 10.48, 4.211], [10.829, 7.473, 4.598], [8.417, 1.7, 9.797]], "Zn": [[4.798, 6.462, 1.106], [4.419, 6.67, 7.445], [4.444, 9.44, 5.881], [5.776, 0.906, 0.482], [2.237, 5.223, 5.424], [4.978, 3.998, 10.04], [10.697, 3.835, 9.856]]}}, "run_times": ["r²SCAN response to a field in our DFT code, 4 runs (97 to 102 atoms): 29 to 33 s each on one H100."]}